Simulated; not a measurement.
{"step": "Zn(C2H5)2* → Zn(C2H5)* + C2H5*", "face": "Rh(111)", "about": "Part of a network of reactions for the thermal atomic layer deposition of Rh on itself. The slab was cut from the crystal at rev-vdW-DF2's lattice (a = 3.811 Å), and is 6.6 Å thick, with its lowest 50% of atoms held. In rev-vdW-DF2's tests of this slab with Cl, CO and an adatom, a finer k-mesh than the energies' moved an energy of adsorption by up to 0.01 eV (0.6%), a wider cell (where the site was the same) by 0.04 eV (2.1%), and more held layers by 0.06 eV (3.0%), where the percentages are of those energies' mean size. The clean slab has no moment in rev-vdW-DF2, but r²SCAN+rVV10 has a magnetic state that is 3 meV an atom lower, which isn't used.", "method": "Plane-wave PAW DFT in our DFT code. rev-vdW-DF2 made the structures and vibrations, from starts that learned potentials proposed, and r²SCAN+rVV10, optB88-vdW and RPBE are single points on those structures. optB88-vdW is close kin to rev-vdW-DF2, so their agreement shows little, and RPBE has no dispersion, so it binds large fragments too weakly. A star marks what is adsorbed. Each fragment is alone in its cell on a clean face, where a film that grows is crowded and rough. Energies are electronic, with no zero-point energy unless they say so. The slab is Rh64, with its lowest 32 atoms held, in a cell of 1.01 nm² by 30 Å, with a dipole correction. Its k-mesh is 2×2 shifted for structures and 3×3 shifted for energies, which are extrapolated from a Gaussian smearing of 0.2 eV. Each energy had a search for lower electronic states. rev-vdW-DF2's also tested for a magnet, and the other methods have spin only where it found one. Wavenumbers are with the slab held still, so by the reduced mass the stretch of a bond to one of its atoms is too low, by up to about half where that atom is much the lighter. Reactants and products are each at their lowest found, and apart, from runs that aren't among those timed here. For a metal complex that any cycle doses, a whole silane, H2, O2, O3 and N2O, that is only among the forms in which it lands from the gas. Free molecules and solids were relaxed in rev-vdW-DF2 too, in cells and meshes of their own, and each method has one cutoff for them and the slab. Atoms count as bonded within 1.22 times the sum of their covalent radii plus 0.1 Å, and hollows of different stacking aren't told apart.", "search": "The learned potential PET-MAD began 18 scans and 40 guesses with the bonds half made, and refined the lowest. Another learned potential climbed from 32 copies of the lowest tops. DFT tried 3 of the lowest paths, and a lower one may exist. Moves between sites and conformers are taken to be faster than the step. One calculator jumped between all these structures, which is the likely cause of any warning on its trajectory's energy.", "known_errors": ["Against 15 barriers of small molecules on Ru, Rh, Ir and NiAl, derived from measurements (three are those of functionals that match molecular beams, one of them RPBE), the mean absolute error was 0.41 eV (46% of the mean size) in rev-vdW-DF2, 0.50 (55%) in r²SCAN+rVV10, 0.35 (39%) in optB88-vdW and 0.16 (18%) in RPBE. On average rev-vdW-DF2 put the 7 from the gas 0.56 eV (77%) too low, the 5 splittings on the surface 0.29 eV (31%) too low and the 3 recombinations 0.28 eV (22%) too high. In rev-vdW-DF2, 29 differences between them of over 0.2 eV (0.87 on average) were 58% off, and 86% had the right sign. So rev-vdW-DF2 missed our pass mark (0.2 eV and 25%, with differences under 50% off and 85% right in sign). RPBE met it. Trends between faces are barely tested. No measured case had a halogen, a precursor or a large ligand, or was on Mo or a silicide.", "In all 26 whole reactions that were checked against tabulated enthalpies (of metal halides, carbonyls and RuO₄), all four methods put the way from the gaseous precursor to the film too far uphill, by a mean 1.6 to 1.9 eV a molecule (47% to 57% of the mean size). Their spread doesn't show this error, and how it's shared among the steps is unknown.", "A random 162 steps were searched again on PET-MAD alone, about three times as hard and from another seed. In rev-vdW-DF2 its top was over 0.1 eV lower (about 14% of a typical barrier) in 24, and that much higher in 11. Only 10 of the lower ones were converged saddles that lead to the products, and those were at most 0.5 eV lower.", "As a test of the program alone, VASP made r²SCAN+rVV10 single points on the same structures for 1099 steps of smaller fragments without spin. Its barriers differed from our DFT code's by a mean 0.004 eV (0.6% of their mean size), and by at most 0.03."], "outcome": "On the lowest proposed path DFT found no saddle, and its start relaxed straight to the products. The top is no stationary point: DFT relaxed it with its reacting coordinates held where PET-MAD's path was highest, and with springs on any other bond within the adsorbate that was about to part. Its distances from the slab were held too, as a first relaxation slid away from that point or was otherwise unsound.", "in_rev-vdW-DF2": {"apart": {"Zn(C2H5)*": "Zn to 3 Rh", "C2H5*": "C to 1 Rh"}, "along_the_path": {"top": {"eV_against_the_top_on_the_structures_mesh": 0.0, "parting_Zn1–C9_Å": 1.93, "bonded": "no bond to the slab"}, "after": {"eV_against_the_top_on_the_structures_mesh": -1.84, "parting_Zn1–C9_Å": 3.58, "bonded": "Zn to 3 Rh; C to 1 Rh"}}, "at_the_top": {"bonds_to_the_slab_Å": "none, and the nearest contact is 2.04 Å", "own_bonds_Å": {"Zn1–C2": 1.92, "C2–C5": 1.52, "C5–H6": 1.14, "Zn1–C9": 1.93, "C9–C12": 1.54}, "bader_charge_e": 0.08, "bader_charges_e": {"Zn1": 0.73, "C2": -0.28, "C5": 0.02, "C9": -0.29, "C12": 0.04}, "work_function_eV": {"clean": 5.43, "with_it": 4.71}, "largest_move_of_a_slab_atom_Å": 0.03, "wavenumbers_cm-1": "35i 12i 9 40 48 52 69 90 108 206 230 258 285 490 588 604 634 886 905 927 942 985 996 1134 1176 1206 1219 1278 1347 1369 1403 1407 1414 1453 1459 2466 2919 2922 2923 2953 2957 2963 2973 2992 3010", "structure_Å": "Zn1 0.00 0.00 5.79; C2 0.14 -0.54 3.96; H3 0.22 -1.64 3.91; H4 1.09 -0.14 3.55; C5 -1.04 -0.04 3.15; H6 -0.94 -0.38 2.07; H7 -1.12 1.06 3.11; H8 -2.01 -0.45 3.47; C9 -0.22 0.62 7.61; H10 -0.40 -0.26 8.25; H11 -1.16 1.21 7.64; C12 0.94 1.46 8.16; H13 1.89 0.89 8.16; H14 1.12 2.36 7.56; H15 0.76 1.78 9.19"}}, "notes": ["Zn(C2H5)2* has no energy, as it relaxed to Zn(C2H5)* + C2H5*."], "doubts": ["Some of these results are doubtful; see the notes after them."], "notes_on_the_results": {"doubts": ["On PET-MAD the molecule broke as it landed in 108 of 112 tries, so it probably also has a faster way to split than this one."]}, "run_times": ["a search for a fragment's poses with the learned potential PET-MAD (79 atoms): 1,550 s on 16 vCPUs (AMD EPYC).", "a search for a step's saddles with the learned potential PET-MAD (79 atoms): 1,590 s on 16 vCPUs (AMD EPYC).", "rev-vdW-DF2 search for a saddle and its ends in our DFT code, with the learned potential PET-MAD choosing the steps (79 atoms): 1,693 s on 16 vCPUs (AMD EPYC).", "rev-vdW-DF2 relaxation of a slab in our DFT code (64 atoms): 27 s on 16 vCPUs (AMD EPYC).", "rev-vdW-DF2 single point on a slab in our DFT code, with a search for lower electronic states, 3 runs (64 to 79 atoms): 18 to 396 s each on 16 vCPUs (AMD EPYC).", "r²SCAN+rVV10 single point on a slab in our DFT code, with a search for lower electronic states, 2 runs (64 to 79 atoms): 127 to 465 s each on 16 vCPUs (AMD EPYC, Intel Xeon).", "optB88-vdW single point on a slab in our DFT code, with a search for lower electronic states, 2 runs (64 to 79 atoms): 36 to 92 s each on 16 vCPUs (AMD EPYC, Intel Xeon).", "RPBE single point on a slab in our DFT code, with a search for lower electronic states, 2 runs (64 to 79 atoms): 39 to 105 s each on 16 vCPUs (AMD EPYC, Intel Xeon).", "searches for saddles and their ends with a learned potential, and not DFT (79 atoms): 18 s on one shared H100.", "rev-vdW-DF2 relaxation of a held top in our DFT code, with the learned potential PET-MAD choosing the steps (79 atoms): 77 s on 16 vCPUs (AMD EPYC).", "rev-vdW-DF2 force constants of an adsorbate by finite differences in our DFT code, 3 runs (79 atoms): 501 to 702 s each on 16 vCPUs (AMD EPYC, Intel Xeon)."]}